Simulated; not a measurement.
{"formula": "Mg3Au", "space_group": "P6_3/mmc", "property": "optical response and colour of a metal", "method": {"name": "r²SCAN", "program": "dft", "known_error": "In our tests on 21 metals, its reflectance near 633 nm missed the measured one by 4 percentage points in the median, but by 19 to 28 in copper, TiN and AuAl₂, and in an earlier test by 38 in VN."}, "notes": ["The spectrum is that of independent particles, without local fields or spin–orbit coupling. The free electrons' damping isn't calculated, but taken as 0.1 eV. The transitions between bands are smeared by 0.1 eV, and their lifetimes, which would smooth peaks and dips, are left out.", "A reflectance is a flat surface's at normal incidence, and the colour is that of its mirror reflection in daylight. They and ε are means over polarisations. The film is free-standing and has that mean ε, and the sunlight is AM1.5G. The sphere is far smaller than the wavelength, and a value for a range is a mean over photon energy.", "r²SCAN puts the filled d bands of Au too high, so any transitions from them begin too low, in a true metal by some tenths of an eV.", "The lowest plasmon is taken as the first energy at which ε₁ rises through zero with an ε₂ under 2, or under 5 if that zero is sharp. The strongest peak of energy loss can lie far higher. Over 8 eV ε₁ often grazes zero, so the plasmon can be many eV wide, and another zero could have counted. Its energy hasn't been tested against measurement.", "The remaining notes are on the crystal's structure and ground state.", "A real form can lie above another if it is made at high pressure or temperature. DFT can also misrank two forms, as r²SCAN puts rutile above anatase, and hcp Co above bcc."], "caution": "The crystal's structure or ground state is in some doubt; see the notes after the results.", "structure": {"cell": {"a": 4.675, "c": 8.461}, "sites": [["Mg", "2b", 0, 0, 0.25], ["Mg", "4f", "1/3", "2/3", 0.5771], ["Au", "2c", "1/3", "2/3", 0.25]], "relaxed_in": "r²SCAN", "starting_structure": "a calculated one from the Materials Project"}, "values": {"unscreened_plasma_energy_of_free_electrons_eV": 5.77, "least_unscreened_plasma_energy_over_polarisations_eV": 4.75, "polarisation_of_plasmon_and_onset": "across c", "lowest_plasmon_eV": 9.85, "interband_onset_eV": null, "reflectance_percent": {"450 nm": 70, "550 nm": 65, "633 nm": 67, "650 nm": 68}, "permittivity_at_633_nm": {"ε1": -12, "ε2": 24}, "interband_ε2": {"0.5 eV": 37, "0.75 eV": 20, "1 eV": 21, "1.25 eV": 18, "1.5 eV": 28, "2 eV": 23, "3 eV": 10, "5 eV": 2.5}, "plasmonic_quality_−ε1/ε2_at_633_nm": 0.5, "colour_CIELAB": {"L*": 85, "a*": 1, "b*": -3, "C*": 3}, "sunlight_absorbed_by_an_opaque_piece_percent": 32, "daylight_through_a_10_nm_film_percent": 18, "width_of_hyperbolic_range_eV": 0.0, "absorption_of_a_small_sphere_in_water_um2_per_um3": {"400 to 700 nm": 13, "700 to 1350 nm": 4.9}, "mean_interband_ε2_from_800_to_2500_nm": 22}, "ground_state": {"method": "r²SCAN", "program": "dft", "energy_above_hull_meV_per_atom": 19, "magnetic_order": "none"}, "notes_on_the_results": {"notes": ["The free electrons' plasma energy is 5.77 eV (6.2 across c and 4.7 along c). The plasmon is given for light polarised across c, where the crystal conducts best. With the transitions between bands, the lowest plasmon lies at 9.85 eV, where that polarisation's ε₁ rises through zero and ε₂, with the free electrons' part, is 1.0.", "Up to 8 eV, the mean ε₂ of the transitions between bands has a local peak of 36 at 1.7 eV. For light polarised across c, the ε₂ of the transitions between bands is already over 1 at 0.3 eV, the lowest energy that is looked at, so no onset is given. A clear window, in which it stays under 1 just above the plasmon, is looked for only where the plasmon lies under 5 eV.", "At 633 nm, depending on the polarisation, it reflects 64% across c and 73% along c, a contrast of 9 points.", "The absorption of a small sphere of it in water has no strong, clear peak between 0.5 and 5 eV, but rises to 206 μm² per μm³ by 5 eV. The sphere's plasmon needs ε₁ near −3.5 and a small ε₂.", "From 1.03 eV to 1.68 eV, ε₁ is negative for one polarisation and positive for another. But to count as hyperbolic it has to be larger in size than ε₂ in both, and no such range is 0.05 eV wide. Within that stretch it comes nearest at 1.13 eV, where ε is −21 + 26i across c and 9.0 + 11i along c.", "The remaining notes are on the crystal's structure and ground state.", "The crystal lies 19 meV per atom above another structure of this formula, a measured one (COD 1510235) in space group P-3c1."]}, "run_times": {"this_property": ["r²SCAN single point with independent-particle optics (8 atoms, 405 k-points, 47 empty bands): 17 min on 4 vCPUs (AMD EPYC)."]}}